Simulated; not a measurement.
{"formula": "Ba8RhPd2Ag", "space_group": "P2/m", "property": "plasma frequency and Fermi velocity", "method": {"name": "r²SCAN", "program": "The DFT code and BoltzTraP2 26.3.1", "known_error": "In our tests on 28 metals, its plasma frequencies missed the measured ones by 13% in the median and were mostly too high, most of all in the magnets Fe and FeSn, at 1.7 and 2.6 times the measured."}, "notes": ["BoltzTraP2 interpolated the bands from 2175 irreducible k-points. The sums over the Fermi surface are at 300 K, without spin–orbit coupling. The plasma frequency is Drude's, unscreened. All electrons are taken to have one mean free path λ, which isn't calculated. Correlations that make electrons heavier are left out."], "values": {"plasma_frequency_eV": 1.44, "rms_fermi_velocity_1e5_m_per_s": 3.31, "resistivity_times_mean_free_path_1e-16_ohm_m2": 83.2, "lowest_plasma_frequency_eV": 1.2, "highest_plasma_frequency_eV": 1.63, "resistivity_times_mean_free_path_along_best_axis_1e-16_ohm_m2": 64.3, "resistivity_times_mean_free_path_along_worst_axis_1e-16_ohm_m2": 117}, "structure": {"cell": {"a": 7.577, "b": 9.398, "c": 7.65, "beta": 90.47}, "sites": [["Ba", "2m", 0.2722, 0, 0.694], ["Ba", "2n", 0.2936, 0.5, 0.6724], ["Ba", "4o", 0.2185, 0.232, 0.1848], ["Rh", "1a", 0, 0, 0], ["Pd", "2l", 0.5, 0.2442, 0.5], ["Ag", "1b", 0, 0.5, 0]], "relaxed_in": "r²SCAN", "starting_structure": "a calculated one from the Alexandria database"}, "ground_state": {"method": "r²SCAN", "program": "dft", "energy_above_hull_meV_per_atom": 16, "magnetic_order": "none"}, "notes_on_the_results": {"notes": ["The plasma frequency is 1.63 eV at 7° from the normal to the bc plane, 1.47 at 7° from c and 1.20 along b, with a root mean square of 1.44. On their own k-mesh, these sums have 0.33 states per eV and atom at the Fermi level.", "The resistivity times λ is 64.3 × 10⁻¹⁶ Ω m² at 8° from the normal to the bc plane, 83.2 at 8° from c and 117 along b, with a harmonic mean of 83.2."]}, "run_times": {"this_property": ["r²SCAN single point with band energies, 10 runs (12 atoms, 90 k-points): from 17 s (bands at 50 k-points) to 86 s (bands at 1,087 k-points) on 16 vCPUs (AMD EPYC), summing to 8.2 min.", "BoltzTraP2, band interpolation and Boltzmann transport, 5 runs (12 atoms, 8 bands): from 2 s (50 irreducible k-points) to 20 s (2,175 irreducible k-points) on 4 vCPUs (Intel Xeon), summing to 30 s.", "Together these used 2.2 vCPU-hours."]}}